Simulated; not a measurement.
{"formula": "RbInH4", "space_group": "I4_1/a", "property": "relaxed structure and formation energy", "method": {"name": "r²SCAN", "program": "dft", "known_error": "On compounds other than oxides and halides in our tests, it missed measured formation enthalpies by 0.06 eV per atom and volumes by 1.6% on average. Its competing phases and elements may have used any of our builds. Put on one zero, their energies agreed within 0.13 meV per atom in nine of ten, but about one magnetic run in fifty ended in another state."}, "notes": ["A learned potential took the relaxation's first steps, and DFT finished it. No distortion of lower symmetry was looked for, except any that an order of spins or orbitals brings, so the crystal may be unstable against one.", "The hull is built from a list of measured and predicted phases of these elements, in the same method. Most of those were relaxed by a learned potential and then loosely by DFT, which in a few left the potential's cell as it was.", "The formation energy leaves out zero-point energy, which matters with so much hydrogen.", "The formation energy is relative to bcc Rb, tetragonal In and H₂ molecules.", "Our list of phases has no other structure of this formula, so none was compared.", "The gap in r²SCAN is typically 20 to 30% too narrow, by our tests."], "structure": {"origin_choice": 2, "cell": {"a": 5.656, "c": 13.952}, "sites": [["Rb", "4a", 0, 0.25, 0.125], ["In", "4b", 0, 0.25, 0.625], ["H", "16f", 0.0636, -0.0014, 0.6959]], "relaxed_in": "r²SCAN", "before_relaxation": {"source": "a calculated one, made by putting other elements into a structure from the Materials Project or the Crystallography Open Database and relaxing it with the learned potential PET-OMat", "space_group": "I4_1/a", "origin_choice": 2, "cell": {"a": 5.801, "c": 13.993}, "sites": [["Rb", "4a", 0, 0.25, 0.125], ["In", "4b", 0, 0.25, 0.625], ["H", "16f", 0.0775, 0.0069, 0.6963]]}}, "values": {"formation_energy_eV_per_atom": -0.127, "energy_above_hull_meV_per_atom": 33, "cohesive_energy_eV_per_atom": 2.21, "band_gap_eV": 4.55, "gap_is_direct": false, "least_direct_gap_eV": 4.85, "density_g_per_cm3": 3.04, "volume_Å3_per_atom": 18.6, "magnetic_order": "none", "dimensions_of_bonding": 3, "is_polar": false, "nearest_neighbours_Å": {"In–H": 1.77, "Rb–H": 2.89}, "neighbours": {"Rb": "8 H (4 at 2.89 and 4 at 3.01 Å) [distorted RbH₈ triangular dodecahedron]", "In": "4 H at 1.77 Å [InH₄ tetrahedron]", "H": "1 In at 1.77 Å and 2 Rb at 2.89 and 3.01 Å"}, "shortest_distances_of_other_pairs_Å": {"Rb–In": 4.0}, "lowest_mixture_of_other_formulas": [{"formula": "RbInH2", "space_group": "Cmcm", "share_of_atoms": 0.667, "formation_energy_eV_per_atom": -0.24, "structure_is_from": "OQMD"}, {"formula": "H2", "share_of_atoms": 0.333}], "energy_above_that_mixture_meV_per_atom": 33}, "notes_on_the_results": {"notes": ["No moments survive from a start with parallel spins.", "The band gap is indirect, from a point near k = (0.25, 0.2, 0) to Γ. The least direct gap lies at a point near k = (0.11, 0.02, 0). Here k is in the reciprocal axes of the conventional cell."]}, "run_times": {"relaxation_and_ground_state": ["r²SCAN single point, 2 runs (12 atoms): 8 s (200 k-points) and 13 s (36 k-points, spin-polarised) on 4 vCPUs (Intel Xeon).", "r²SCAN relaxation (12 atoms, 36 k-points, 6 steps): 17 s on 4 vCPUs (Intel Xeon).", "r²SCAN single point with band energies, 5 runs (12 atoms, 4×4×4 k-mesh): from 8 s (bands at 16 k-points) to 11 s (bands at 68 k-points) on 4 vCPUs (Intel Xeon), summing to 47 s.", "Together these used 5.7 vCPU-minutes."]}}